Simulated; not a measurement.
{"formula": "Fe2Si2O7", "space_group": "P2_1/c", "property": "band gap", "method": {"name": "HSE06, without phonons or spin–orbit coupling", "program": "dft", "known_error": "In our tests on 44 magnetic insulators of 3d metals, HSE06 missed the measured gap, mostly an edge of absorption, by 0.7 eV on average, and was usually too wide."}, "notes": ["Excitations within a partly filled d shell can absorb light far below this gap.", "Coordinates of k are in the reciprocal axes of the conventional cell.", "The remaining notes are on the crystal's structure and ground state.", "r²SCAN+U can choose the wrong magnetic order, or give one to a crystal that really has none."], "values": {"band_gap_eV": 4.23, "gap_type": "direct", "valence_top_at": "zone-boundary point k = (0.5, 0, 0)", "conduction_bottom_at": "zone-boundary point k = (0.5, 0, 0)", "least_direct_gap_eV": 4.23, "sizes_of_the_largest_moments_within_atomic_spheres_μB": {"Fe": 3.85, "O": 0.17}}, "structure": {"cell": {"a": 5.191, "b": 12.852, "c": 10.658, "beta": 110.75}, "sites": [["Fe", "4e", 0.0795, 0.0526, 0.3896], ["Fe", "4e", 0.4076, 0.0038, 0.1721], ["Si", "4e", 0.1583, 0.6319, 0.4008], ["Si", "4e", 0.3471, 0.639, 0.9357], ["O", "4e", 0.1473, 0.5767, 0.0004], ["O", "4e", 0.1604, 0.1118, 0.1228], ["O", "4e", 0.2103, 0.7475, 0.8714], ["O", "4e", 0.2241, 0.5637, 0.2812], ["O", "4e", 0.3237, 0.5504, 0.8198], ["O", "4e", 0.3464, 0.1515, 0.4584], ["O", "4e", 0.369, 0.5958, 0.5441]], "relaxed_in": "r²SCAN+U (U = 2.5 eV on Fe)", "starting_structure": "a calculated one from the Open Quantum Materials Database"}, "ground_state": {"method": "r²SCAN+U", "program": "dft", "energy_above_hull_meV_per_atom": 124, "band_gap_eV": 3.1, "magnetic_order": "antiferromagnetic"}, "notes_on_the_results": {"notes": ["The conduction bands are as low at the zone-boundary point k = (0.5, 0.5, 0), to within 0.01 eV."]}, "run_times": {"this_property": ["HSE06 single point with band energies (44 atoms, 8 k-points, bands at 4 k-points, spin-polarised): 1.7 min on 32 vCPUs (Intel Xeon)."]}}